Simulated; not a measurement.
{"material": "amorphous SiO₂/largely crystalline HfO₂ with an oxide layer of 75% B and 25% Nb", "family": "dipole layers between amorphous silica and largely crystalline hafnia", "design": {"dopant": "Nb", "codopant": "B", "share": 75}, "added_cations_1e14_per_cm2": {"B": 5.44, "Nb": 1.81}, "method": "Learned potentials made this structure. NEP89 quenched the two films, and PET-MAD relaxed them, and then, with every mass set to 25 u, melted the middle of the stack at 5000 K, held it at 3200 K for 4.5 ps, cooled it to 1400 K in 9 ps and then to 100 K, and relaxed it. r²SCAN at 500 eV (PAW, Γ point, dipole correction) then relaxed it for up to 12 steps, towards 0.12 eV/Å. Atoms tagged 0 stayed where the potentials put them, and those tagged 2 moved as one body. The undoped stacks' and crystalline oxides' values were calculated beforehand in the DFT code, with the same PAW files. A threshold shift is the vacuum step of a blank, which is the same stack with a layer of HfO₂, less this stack's.", "check_against_measurements": "This method missed its check: for six elements, differences between mean shifts were 0.32 V off, where 0.25 was allowed and predicting no change gives 0.44. That supports a large change's direction, and not its size. The other quantities are unchecked. No measured shift was compared for B. No measured shift was compared for Nb.", "limits": "There is no silicon channel, gate metal or fixed charge, and the layer was put at the interface by hand. The potentials have no explicit long-range electrostatics. PET-MAD's energies favour large dipoles more than r²SCAN's do, so it probably exaggerates differences between layers. The slab's free faces can set its gap. The melt's height is fixed by an assumed volume for each oxide, which the added thickness mostly repeats.", "note": "This is one small glass. Its step scatters from glass to glass by 0.6 to 1.2 V, depending on the layer, so only the mean of many is a prediction. A state's shares are as the DFT code divides it among the atoms, and another division would give other shares.", "zero_of_the_shifts": "The blank only adds HfO₂ to HfO₂, which should shift nothing, yet its vacuum step lies 0.26 ± 0.05 V from that of the stack with no layer, for an unknown cause. So the zero of these shifts is unsure by about that much, and those from the blank were mostly more negative than the measured ones. This layer's mean shift is negative from the blank and positive from the stack with no layer, so the calculation doesn't show which way it moves a threshold.", "threshold_shift_of_all_cells_V": {"mean": -0.099, "standard_error": 0.079, "cells": 126, "mean_from_the_stack_with_no_layer": 0.168}, "r2SCAN": {"vacuum_step_hafnia_less_silica_eV": -1.503, "slab_gap_eV": 4.041, "highest_filled_state_shares": {"Si": 0.0, "O": 0.93, "Hf": 0.06, "B": 0.0, "Nb": 0.0}, "lowest_empty_state_shares": {"Si": 0.0, "O": 0.45, "Hf": 0.55, "B": 0.0, "Nb": 0.0}, "threshold_shift_V": -0.037, "largest_force_left_eV_per_angstrom": 0.076, "dopants": {"B": {"effective_coordination_number": 2.95, "oxygen_bond_angstrom": 1.368, "share_of_its_oxygens_on_Si": 0.47, "share_of_its_oxygens_on_Hf": 0.59}, "Nb": {"effective_coordination_number": 4.45, "oxygen_bond_angstrom": 1.896, "share_of_its_oxygens_on_Si": 0.25, "share_of_its_oxygens_on_Hf": 0.62}}, "Si_O_Si_bridges": 41, "oxygens_on_one_Si": 14, "O_O_bonds": 0}, "structure_from_the_learned_potentials": {"cell_angstrom": [10.5, 10.5, 30.0], "elements": "Si O Si O O O O Si Si Si O Si Si O O O O O Si O O O Si Si O O Si O O Si Si O Si O O O O O Si O O Si O O O O O Si Si O O O O Si Si O O O O O O Si Si O O O O Si O Si O O O Hf Hf O Hf Hf O Hf Hf O O O O O O O O O Hf Hf Hf O O O O O O O Hf Hf Hf Hf O O O O Hf O O O Hf O O Hf O O O O O Hf O O O O O Hf O O O O Hf O Hf Hf Hf Hf O O O O O Hf B O O O O O B B O O O O Nb B O O O O Nb B O B", "tags": "1111100100001101100111010101011000010011100001010010110000011100101110112221112112112111112221111212111212121111121222121121221211121111121112211111111111111111111111", "positions_angstrom": [[6.86, 5.514, 10.103], [7.162, 5.724, 14.77], [1.666, 3.722, 14.063], [1.93, 9.225, 12.757], [7.244, 0.07, 10.258], [4.228, 0.771, 6.439], [3.615, 0.023, 8.794], [9.716, 6.44, 10.44], [8.544, 1.323, 6.555], [1.654, 8.799, 7.059], [7.317, 7.693, 6.536], [6.32, 3.353, 6.591], [1.475, 4.572, 11.096], [8.253, 5.817, 10.857], [10.498, 6.438, 8.98], [9.077, 4.385, 15.013], [0.802, 2.507, 14.879], [3.289, 8.769, 6.89], [4.272, 9.977, 7.409], [7.517, 4.035, 13.229], [2.04, 2.235, 19.593], [7.997, 7.701, 13.32], [1.027, 1.058, 6.271], [5.673, 2.909, 9.596], [3.034, 5.487, 8.456], [5.939, 2.04, 12.936], [7.544, 6.204, 7.179], [9.5, 7.96, 10.973], [8.376, 9.32, 8.42], [7.477, 2.424, 13.27], [9.659, 0.719, 11.962], [3.107, 3.1, 7.565], [0.102, 6.146, 7.401], [7.594, 2.522, 6.007], [7.888, 10.376, 6.139], [0.636, 0.976, 12.608], [9.104, 5.886, 6.872], [1.35, 9.315, 8.601], [5.012, 0.689, 13.125], [9.766, 0.413, 10.359], [1.215, 5.106, 14.758], [2.081, 4.222, 8.101], [1.308, 1.248, 7.876], [0.946, 4.78, 7.093], [2.177, 1.953, 5.492], [3.41, 0.894, 12.811], [8.712, 1.345, 8.2], [9.258, 8.334, 12.537], [7.343, 9.203, 7.139], [6.665, 4.953, 6.599], [1.481, 3.648, 12.446], [1.139, 9.95, 6.012], [9.07, 9.917, 12.699], [3.905, 5.274, 9.887], [8.544, 0.18, 9.324], [5.803, 9.532, 7.531], [6.145, 2.661, 8.07], [0.892, 7.412, 6.751], [7.179, 6.339, 8.758], [0.212, 5.541, 11.332], [1.421, 3.831, 9.608], [2.055, 0.251, 12.185], [2.012, 0.276, 8.988], [4.918, 3.121, 5.754], [2.838, 5.472, 11.084], [10.025, 1.533, 5.91], [1.987, 0.497, 10.578], [7.752, 7.231, 14.858], [4.296, 3.702, 9.808], [3.613, 2.255, 6.265], [5.296, 6.029, 10.314], [8.603, 1.911, 12.206], [1.994, 9.675, 22.659], [9.0, 8.004, 23.789], [0.26, 5.567, 22.181], [7.634, 5.096, 18.217], [8.959, 2.69, 21.637], [0.459, 3.542, 18.924], [9.009, 4.578, 22.686], [3.954, 0.638, 19.098], [3.775, 4.263, 18.996], [7.25, 6.759, 23.917], [4.222, 9.386, 19.882], [7.238, 1.383, 21.465], [5.498, 1.612, 23.363], [10.289, 4.44, 17.217], [0.696, 8.798, 19.896], [0.086, 7.79, 13.264], [3.282, 3.168, 17.345], [10.463, 9.678, 17.191], [3.741, 0.276, 23.196], [7.242, 0.276, 23.208], [5.497, 8.012, 23.782], [9.12, 10.308, 19.483], [3.744, 3.771, 21.09], [2.322, 10.369, 18.229], [4.856, 5.171, 17.62], [3.752, 9.198, 24.499], [5.901, 7.437, 18.228], [9.0, 1.608, 23.379], [0.441, 0.3, 19.162], [0.211, 6.113, 16.136], [5.554, 7.958, 20.1], [3.76, 5.571, 22.179], [7.138, 8.924, 20.584], [1.999, 1.612, 23.361], [7.061, 6.197, 20.232], [1.989, 7.105, 21.982], [9.397, 2.727, 16.127], [3.844, 1.242, 21.326], [8.649, 7.199, 18.752], [5.331, 2.715, 19.439], [2.045, 2.656, 21.64], [5.51, 4.584, 22.676], [8.168, 10.196, 16.456], [0.239, 0.274, 23.206], [5.49, 7.104, 21.977], [3.75, 6.757, 23.92], [3.742, 6.268, 20.14], [0.246, 9.194, 24.508], [1.895, 0.32, 15.405], [9.017, 8.483, 20.215], [7.239, 9.197, 24.508], [0.159, 6.09, 20.259], [2.009, 4.582, 22.678], [0.25, 6.753, 23.926], [7.227, 3.763, 21.047], [7.265, 5.568, 22.179], [0.328, 3.641, 21.136], [5.371, 0.182, 14.61], [9.07, 2.923, 19.584], [5.499, 9.677, 22.647], [6.495, 0.865, 16.134], [0.113, 1.914, 17.771], [1.928, 9.127, 16.591], [7.25, 3.314, 18.864], [5.534, 2.673, 21.644], [1.996, 8.007, 23.788], [4.406, 5.787, 15.328], [5.293, 0.537, 17.679], [0.29, 1.096, 21.296], [9.003, 7.101, 21.981], [8.994, 9.671, 22.662], [1.717, 7.035, 19.624], [9.495, 10.269, 16.423], [6.487, 7.972, 15.565], [3.788, 8.308, 16.729], [1.931, 4.97, 18.886], [3.199, 3.407, 14.442], [1.627, 8.074, 14.901], [7.772, 6.203, 19.01], [6.078, 0.43, 10.825], [7.898, 1.913, 14.753], [10.037, 0.744, 15.484], [5.666, 2.827, 15.84], [7.784, 2.301, 17.273], [4.266, 3.94, 15.931], [0.875, 1.121, 15.215], [5.588, 10.245, 11.901], [6.83, 3.895, 10.162], [9.147, 7.203, 15.677], [1.301, 7.24, 17.521], [5.118, 7.086, 16.566], [7.937, 4.703, 14.33], [5.43, 1.527, 10.35], [1.254, 8.384, 13.627]]}, "structure_after_r2SCAN": {"cell_angstrom": [10.5, 10.5, 30.0], "elements": "Si O Si O O O O Si Si Si O Si Si O O O O O Si O O O Si Si O O Si O O Si Si O Si O O O O O Si O O Si O O O O O Si Si O O O O Si Si O O O O O O Si Si O O O O Si O Si O O O Hf Hf O Hf Hf O Hf Hf O O O O O O O O O Hf Hf Hf O O O O O O O Hf Hf Hf Hf O O O O Hf O O O Hf O O Hf O O O O O Hf O O O O O Hf O O O O Hf O Hf Hf Hf Hf O O O O O Hf B O O O O O B B O O O O Nb B O O O O Nb B O B", "tags": "1111100100001101100111010101011000010011100001010010110000011100101110112221112112112111112221111212111212121111121222121121221211121111121112211111111111111111111111", "positions_angstrom": [[6.872, 5.564, 10.126], [7.254, 5.976, 14.714], [1.797, 4.076, 14.011], [1.996, 9.509, 12.82], [7.274, 0.032, 10.301], [4.228, 0.771, 6.439], [3.615, 0.023, 8.794], [9.718, 6.528, 10.427], [8.544, 1.323, 6.555], [1.654, 8.799, 7.059], [7.317, 7.693, 6.536], [6.32, 3.353, 6.591], [1.485, 4.705, 11.06], [8.253, 5.939, 10.866], [10.498, 6.438, 8.98], [9.237, 4.721, 14.675], [0.902, 2.917, 14.829], [3.289, 8.769, 6.89], [4.272, 9.977, 7.409], [7.543, 4.362, 13.032], [2.015, 2.815, 19.488], [8.099, 7.855, 13.205], [1.027, 1.058, 6.271], [5.701, 2.953, 9.596], [3.034, 5.487, 8.456], [5.953, 2.368, 12.813], [7.544, 6.204, 7.179], [9.544, 8.081, 10.887], [8.376, 9.32, 8.42], [7.493, 2.751, 13.137], [9.689, 0.905, 11.92], [3.107, 3.1, 7.565], [0.102, 6.146, 7.401], [7.594, 2.522, 6.007], [7.888, 10.376, 6.139], [0.661, 1.244, 12.546], [9.104, 5.886, 6.872], [1.35, 9.315, 8.601], [5.037, 1.03, 13.11], [9.772, 0.506, 10.336], [1.41, 5.488, 14.687], [2.081, 4.222, 8.101], [1.308, 1.248, 7.876], [0.946, 4.78, 7.093], [2.177, 1.953, 5.492], [3.446, 1.194, 12.728], [8.712, 1.345, 8.2], [9.358, 8.496, 12.444], [7.343, 9.203, 7.139], [6.665, 4.953, 6.599], [1.553, 3.835, 12.431], [1.139, 9.95, 6.012], [9.198, 10.075, 12.686], [3.924, 5.317, 9.872], [8.544, 0.18, 9.324], [5.803, 9.532, 7.531], [6.145, 2.661, 8.07], [0.892, 7.412, 6.751], [7.179, 6.339, 8.758], [0.211, 5.647, 11.333], [1.421, 3.883, 9.619], [2.087, 0.503, 12.172], [2.012, 0.276, 8.988], [4.918, 3.121, 5.754], [2.844, 5.602, 11.034], [10.025, 1.533, 5.91], [1.993, 0.587, 10.557], [7.835, 7.487, 14.763], [4.321, 3.742, 9.829], [3.613, 2.255, 6.265], [5.309, 6.068, 10.318], [8.603, 2.078, 12.141], [1.961, 10.335, 22.54], [8.967, 8.664, 23.671], [0.228, 6.227, 22.062], [7.578, 5.642, 18.147], [8.936, 3.353, 21.526], [0.434, 4.105, 18.771], [8.977, 5.238, 22.568], [3.935, 1.303, 19.017], [3.761, 4.911, 18.888], [7.218, 7.419, 23.798], [4.221, 10.063, 19.818], [7.203, 2.04, 21.343], [5.465, 2.272, 23.245], [10.345, 4.98, 17.039], [0.713, 9.413, 19.778], [0.218, 7.949, 13.127], [3.266, 3.81, 17.256], [10.486, 10.17, 17.091], [3.708, 0.936, 23.078], [7.209, 0.936, 23.089], [5.465, 8.672, 23.664], [9.134, 10.888, 19.356], [3.71, 4.426, 20.985], [2.355, 10.949, 18.104], [4.818, 5.822, 17.5], [3.72, 9.858, 24.381], [5.831, 8.086, 18.103], [8.968, 2.268, 23.261], [0.449, 0.876, 19.076], [0.42, 6.664, 15.962], [5.552, 8.624, 19.984], [3.728, 6.231, 22.061], [7.161, 9.546, 20.457], [1.967, 2.272, 23.243], [7.028, 6.844, 20.114], [1.956, 7.765, 21.864], [9.462, 3.223, 15.98], [3.814, 1.901, 21.224], [8.579, 7.786, 18.576], [5.292, 3.359, 19.344], [2.007, 3.31, 21.521], [5.478, 5.244, 22.558], [8.182, 10.708, 16.412], [0.207, 0.934, 23.088], [5.458, 7.764, 21.858], [3.717, 7.417, 23.801], [3.734, 6.92, 20.027], [0.213, 9.854, 24.389], [1.899, 0.701, 15.222], [9.016, 9.037, 20.049], [7.207, 9.857, 24.389], [0.085, 6.802, 20.161], [1.977, 5.242, 22.559], [0.218, 7.413, 23.808], [7.208, 4.414, 20.916], [7.233, 6.228, 22.06], [0.292, 4.304, 21.012], [5.371, 0.677, 14.645], [9.063, 3.495, 19.466], [5.466, 10.337, 22.529], [6.543, 1.406, 16.101], [0.132, 2.451, 17.648], [1.982, 9.663, 16.539], [7.239, 3.839, 18.738], [5.508, 3.34, 21.537], [1.964, 8.667, 23.669], [4.469, 6.319, 15.162], [5.344, 1.187, 17.672], [0.265, 1.742, 21.186], [8.97, 7.761, 21.863], [8.961, 10.331, 22.543], [1.713, 7.639, 19.545], [9.51, 10.758, 16.338], [6.618, 8.323, 15.425], [3.859, 8.924, 16.415], [1.889, 5.547, 18.893], [3.341, 3.774, 14.363], [1.52, 8.392, 14.94], [7.719, 6.79, 18.884], [6.144, 0.492, 10.877], [7.887, 2.36, 14.662], [10.052, 1.204, 15.367], [5.738, 3.414, 15.859], [7.862, 2.86, 17.157], [4.32, 4.503, 15.829], [0.891, 1.535, 15.09], [5.669, 10.446, 12.036], [6.864, 3.943, 10.155], [9.23, 7.554, 15.577], [1.41, 7.78, 17.463], [5.147, 7.635, 16.42], [8.028, 5.017, 14.124], [5.503, 1.554, 10.32], [1.284, 8.646, 13.613]]}, "run_times": ["melt and quench of 2 cells with the learned potential PET-MAD, 64 runs (166 atoms): 2,622 to 7,358 s each on 4 vCPUs (AMD EPYC, Intel Xeon).", "r²SCAN relaxation, 128 runs (166 atoms): 108 to 1,376 s each on 16 vCPUs (AMD EPYC, Intel Xeon).", "HSE06 single point, 4 runs (166 atoms): 600 to 848 s each on 16 vCPUs (AMD EPYC, Intel Xeon)."]}